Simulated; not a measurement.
{"formula": "SrCa2MgNi", "space_group": "P4/mmm", "property": "electric field gradients and quadrupole couplings", "method": {"name": "r²SCAN", "program": "our DFT code", "known_error": "In our tests on 74 crystals, none a known magnet or with a U, 83 quadrupole couplings lay typically 10% from the measured ones, but small ones can be far off, and in four salts with nearly degenerate d orbitals Fe's Mössbauer splittings were mostly 1.6 to 3 times too large."}, "notes": ["The gradients are for atoms at rest. Vzz is the tensor's principal value of largest size. A coupling is the size of eQVzz/h, for the isotope's tabulated quadrupole moment Q (Stone, IAEA, INDC(NDS)-0833, 2021).", "The gradient at Ni is less sure than the known error says. In our repeats of gradients over 0.3 × 10²¹ V/m² that passed our other checks, our DFT code's and VASP's sizes differed by over a quarter at 17 of 48 sites of Ni and 12 of 44 of Ir, against 4% of all others.", "The gradients are those of the magnetic state, whose order, uneven filling of the orbitals or slight distortion can give a site a gradient or an asymmetry that the structure's symmetry forbids. Where it makes a site's atoms differ, the largest is given. An NQR line leaves out the hyperfine field of that order, which would split it.", "The remaining notes are on the crystal's structure and ground state.", "r²SCAN can give a metal moments that are too large, or that the real one lacks, and can choose the wrong order."], "caution": "Some of these results are doubtful; see the notes after them.", "values": {"sites": {"Sr": {"Vzz_1e21_V_per_m2": -0.73, "asymmetry": 0.0, "isotope": "87Sr", "quadrupole_coupling_size_MHz": 5.39, "highest_NQR_line_MHz": 0.898}, "Ca": {"Vzz_1e21_V_per_m2": -3.29, "asymmetry": 0.11, "isotope": "43Ca", "quadrupole_coupling_size_MHz": 3.24, "highest_NQR_line_MHz": 0.694}, "Mg": {"Vzz_1e21_V_per_m2": -2.67, "asymmetry": 0.0, "Vzz_axis": "along c (towards a neighbouring Ni)", "isotope": "25Mg", "quadrupole_coupling_size_MHz": 12.9, "highest_NQR_line_MHz": 3.86}, "Ni": {"Vzz_1e21_V_per_m2": -5.44, "asymmetry": 0.0, "isotope": "61Ni", "quadrupole_coupling_size_MHz": 21.3, "highest_NQR_line_MHz": 10.7}}}, "structure": {"cell": {"a": 5.467, "c": 5.29}, "sites": [["Sr", "1a", 0, 0, 0], ["Ca", "2e", 0, 0.5, 0.5], ["Mg", "1c", 0.5, 0.5, 0], ["Ni", "1d", 0.5, 0.5, 0.5]], "relaxed_in": "r²SCAN", "starting_structure": "a calculated one from the Alexandria database"}, "ground_state": {"method": "r²SCAN", "program": "our DFT code", "energy_above_hull_meV_per_atom": 97, "magnetic_order": "ferromagnetic"}, "notes_on_the_results": {"notes": ["At Sr, Ca and Ni, a coarser mesh of k-points may change the gradient by up to a quarter, or by 0.04 × 10²¹ V/m² where it is small."]}, "run_times": {"this_property": ["Our DFT code, r²SCAN single point with electric field gradients (5 atoms, 2,420 k-points, spin-polarised): 48 s on 16 vCPUs (AMD EPYC).", "Our DFT code, r²SCAN single point with electric field gradients (5 atoms, 1,152 k-points, spin-polarised): 2.3 min on 4 vCPUs (Intel Xeon).", "Together these used 22 vCPU-minutes."]}}